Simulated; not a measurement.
{"fragment": "cyclo[C(CH2)CHCHCHCH]", "formula": "C6H6", "face": "HfSi(210)", "about": "Part of a network of reactions for the thermal atomic layer deposition of HfSi on itself. The slab was cut from the crystal at rev-vdW-DF2's lattice (a = 6.878, b = 3.778, c = 5.234 Å), and is 6.0 Å thick, with its lowest 42% of atoms held and Si outermost. In rev-vdW-DF2 it had the lowest surface energy of 39 endings of 9 low-index faces that aren't polar, each in its smallest cell, at chemical potentials midway between those of the film's equilibria with its two neighbouring solids. In rev-vdW-DF2's tests of this slab with Cl, CO and an adatom, a finer k-mesh than the energies' moved an energy of adsorption by up to 0.004 eV (0.2%), a wider cell (where the site was the same) by 0.009 eV (0.5%), and more held layers by 0.07 eV (4.1%), where the percentages are of those energies' mean size.", "method": "Plane-wave PAW DFT. rev-vdW-DF2 made the structures and vibrations, from starts that learned potentials proposed, and r²SCAN+rVV10, optB88-vdW and RPBE are single points on those structures. optB88-vdW is close kin to rev-vdW-DF2, so their agreement shows little, and RPBE has no dispersion, so it binds large fragments too weakly. A star marks what is adsorbed. Each fragment is alone in its cell on a clean face, where a film that grows is crowded and rough. Energies are electronic, with no zero-point energy unless they say so. The slab is Hf24Si24, with its lowest 20 atoms held, in a cell of 1.07 nm² by 22.5 Å, with a dipole correction. Its k-mesh is 2×2 shifted for structures and 3×3 for energies, which are extrapolated from a Gaussian smearing of 0.2 eV. Each energy had a search for lower electronic states. rev-vdW-DF2's also tested for a magnet, and the other methods have spin only where it found one. Free molecules and solids were relaxed in rev-vdW-DF2 too, in cells and meshes of their own, and each method has one cutoff for them and the slab. Atoms count as bonded within 1.22 times the sum of their covalent radii plus 0.1 Å, and hollows of different stacking aren't told apart. Wavenumbers are with the slab held still, so by the reduced mass the stretch of a bond to one of its atoms is too low, by up to about half where that atom is much the lighter.", "search": "The learned potential PET-MAD relaxed 112 starts, which were made by docking it at random sites. It then tried 96 changes to the lowest. Another learned potential relaxed 144 more starts. DFT relaxed 5 of the proposed structures.", "known_errors": ["Against 9 binding energies of H, O and small molecules on Ru, Rh and Ir, derived from measurements, the mean absolute error was 0.33 eV (29% of the mean size) in rev-vdW-DF2, 0.49 (43%) in r²SCAN+rVV10, 0.33 (29%) in optB88-vdW and 0.29 (25%) in RPBE. In rev-vdW-DF2, all of them were too strong. RPBE's error is mostly that of NH₃ and two alkanes, which it binds too weakly or not at all. In rev-vdW-DF2, 7 differences between them of over 0.2 eV (0.61 on average) were 25% off, and 100% had the right sign. So rev-vdW-DF2 missed our pass mark (0.2 eV and 25%, with differences under 50% off and 85% right in sign). Trends between faces are barely tested. No measured case had a halogen, a precursor or a large ligand, or was on Mo or a compound.", "A random 75 early fragments were searched again, about three times as hard and from another seed. In rev-vdW-DF2 that found a state over 0.1 eV lower (3% of a mean formation energy) in 6 of them, by at most 0.8 eV. The larger ones among them had had about 50 to 65 starts on PET-MAD, where later ones have 112."], "first_starts_that_became_something_else_on_PET-MAD": {"cyclo[C(CH2)CCHCHCH]* + H*": 2}, "adsorption_energy_eV": {"reaction": "cyclo[C(CH2)CHCHCHCH](g) → cyclo[C(CH2)CHCHCHCH]*", "rev-vdW-DF2": -2.49, "r²SCAN+rVV10": -2.63, "optB88-vdW": -2.45, "RPBE": -1.21, "range": "1.42 eV, 65% of their mean size (0.18 eV without RPBE)", "signs": "agree"}, "formation_energy_eV": {"reaction": "6 CH4(g) → cyclo[C(CH2)CHCHCHCH]* + 9 H2(g)", "rev-vdW-DF2": 5.35, "r²SCAN+rVV10": 6.2, "optB88-vdW": 5.32, "RPBE": 7.22, "range": "1.90 eV, 32% of their mean size (0.88 eV without RPBE)", "signs": "agree"}, "desorption": {"about": "Whole, by detailed balance with an ideal gas, assuming that every collision sticks with no barrier, on 15 sites a nm². It may react sooner. The adsorbate's atoms vibrate harmonically on a rigid slab, with imaginary modes and those under 50 cm⁻¹ raised to that, which understates the entropy of what is loosely bound.", "°C": [200, 300, 400], "rev-vdW-DF2_zero_point_change_on_adsorbing_eV": 0.06, "free_energy_of_adsorption_at_10_Pa_eV": {"rev-vdW-DF2": [-1.05, -0.76, -0.47], "r²SCAN+rVV10": [-1.19, -0.9, -0.61], "optB88-vdW": [-1.01, -0.72, -0.43], "RPBE": [0.23, 0.52, 0.81]}, "log10_rate_constant_per_s": {"rev-vdW-DF2": [-7.2, -2.7, 0.4], "r²SCAN+rVV10": [-8.7, -4.0, -0.7], "optB88-vdW": [-6.8, -2.4, 0.7], "RPBE": [6.4, 8.5, 10.0], "range": [15.1, 12.5, 10.7], "range_without_RPBE": [1.9, 1.6, 1.4]}}, "in_rev-vdW-DF2": {"bonded": "C to 1 Si; C to 1 Hf (×5)", "bonds_to_the_slab_Å": {"C1–Si(s)": [1.96], "C4–Hf(s)": [2.54], "C5–Hf(s)": [2.5], "C7–Hf(s)": [2.49], "C9–Hf(s)": [2.5], "C11–Hf(s)": [2.51]}, "own_bonds_Å": {"C1–C4": 1.49, "C4–C5": 1.43, "C5–C7": 1.43, "C7–C9": 1.42, "C4–C11": 1.42, "C9–C11": 1.43}, "bader_charge_e": -1.12, "bader_charges_e": {"C1": -0.55, "C4": -0.11, "C5": -0.19, "C7": -0.16, "C9": -0.15, "C11": -0.17}, "work_function_eV": {"clean": 4.4, "with_it": 4.05}, "d_band_centre_of_the_bonded_atoms_when_clean_eV": 1.36, "largest_move_of_a_slab_atom_Å": 0.49, "wavenumbers_cm-1": "77 97 122 251 282 324 349 507 585 637 641 713 766 781 810 829 861 919 1004 1022 1031 1052 1065 1216 1223 1350 1368 1388 1398 1458 2954 3011 3080 3124 3132 3155", "poses_and_their_eV_above_it_on_the_structures_mesh": [["C to 1 Si; C to 1 Hf (×5)", 0.0], ["C to 1 Si; H to 1 Hf; C to 1 Hf (×5)", 0.06], ["C to 2 Hf; C to 1 Hf (×5)", 0.27], ["C to 1 Hf (×5)", 0.47]], "structure_Å": "C1 0.00 0.00 1.96; H2 0.05 0.94 2.53; H3 0.89 -0.61 2.18; C4 -1.27 -0.74 2.18; C5 -1.44 -2.14 2.03; H6 -0.63 -2.87 1.96; C7 -2.84 -2.44 2.17; H8 -3.27 -3.44 2.18; C9 -3.52 -1.22 2.37; H10 -4.58 -1.11 2.58; C11 -2.56 -0.16 2.35; H12 -2.77 0.90 2.49; Si(s) -0.19 0.34 0.05; Hf(s) -2.59 -1.16 0.05"}, "run_times": ["a search for a fragment's poses with the learned potential PET-MAD (60 atoms): 591 s on 16 vCPUs (Intel Xeon).", "relaxations with a learned potential, and not DFT (60 atoms): 22 s on one shared H100.", "rev-vdW-DF2 relaxation of a slab, 6 runs (48 to 60 atoms): 69 to 529 s each on 16 vCPUs (Intel Xeon).", "rev-vdW-DF2 single point on a slab, with a search for lower electronic states, 3 runs (48 to 60 atoms): 25 to 462 s each on 16 vCPUs (Intel Xeon).", "r²SCAN+rVV10 single point on a slab, with a search for lower electronic states, 2 runs (48 to 60 atoms): 90 to 111 s each on 16 vCPUs (AMD EPYC).", "optB88-vdW single point on a slab, with a search for lower electronic states, 2 runs (48 to 60 atoms): 37 to 50 s each on 16 vCPUs (AMD EPYC).", "RPBE single point on a slab, with a search for lower electronic states, 2 runs (48 to 60 atoms): 24 to 63 s each on 16 vCPUs (AMD EPYC, Intel Xeon).", "rev-vdW-DF2 force constants of an adsorbate by finite differences in the DFT code, 2 runs (60 atoms): 459 to 570 s each on 16 vCPUs (AMD EPYC, Intel Xeon)."]}